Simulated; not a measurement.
{"formula": "ScRuCuZn", "space_group": "Pmmm", "property": "optical response and colour of a metal", "method": {"name": "r²SCAN", "program": "dft", "known_error": "In our tests on 21 metals, its reflectance near 633 nm missed the measured one by 4 percentage points in the median, but by 19 to 28 in copper, TiN and AuAl₂, and in an earlier test by 38 in VN."}, "notes": ["The spectrum is that of independent particles, without local fields or spin–orbit coupling. The free electrons' damping isn't calculated, but taken as 0.1 eV. The transitions between bands are smeared by 0.1 eV, and their lifetimes, which would smooth peaks and dips, are left out.", "A reflectance is a flat surface's at normal incidence, and the colour is that of its mirror reflection in daylight. They and ε are means over polarisations. The film is free-standing and has that mean ε, and the sunlight is AM1.5G. The sphere is far smaller than the wavelength, and a value for a range is a mean over photon energy.", "r²SCAN puts the filled d bands of Cu too high, so any transitions from them begin too low, in a true metal by some tenths of an eV.", "The lowest plasmon is taken as the first energy at which ε₁ rises through zero with an ε₂ under 2, or under 5 if that zero is sharp. The strongest peak of energy loss can lie far higher. Over 8 eV ε₁ often grazes zero, so the plasmon can be many eV wide, and another zero could have counted. Its energy hasn't been tested against measurement."], "values": {"unscreened_plasma_energy_of_free_electrons_eV": 3.56, "least_unscreened_plasma_energy_over_polarisations_eV": 3.07, "polarisation_of_plasmon_and_onset": "along a", "lowest_plasmon_eV": 13.94, "interband_onset_eV": null, "reflectance_percent": {"450 nm": 54, "550 nm": 57, "633 nm": 60, "650 nm": 59}, "permittivity_at_633_nm": {"ε1": -1.4, "ε2": 30}, "interband_ε2": {"0.5 eV": 41, "0.75 eV": 46, "1 eV": 50, "1.25 eV": 40, "1.5 eV": 30, "2 eV": 29, "3 eV": 18, "5 eV": 8.1}, "plasmonic_quality_−ε1/ε2_at_633_nm": 0.05, "colour_CIELAB": {"L*": 80, "a*": 1, "b*": 3, "C*": 3}, "sunlight_absorbed_by_an_opaque_piece_percent": 40, "daylight_through_a_10_nm_film_percent": 19, "width_of_hyperbolic_range_eV": 0.0, "absorption_of_a_small_sphere_in_water_um2_per_um3": {"400 to 700 nm": 13, "700 to 1350 nm": 4.1}, "mean_interband_ε2_from_800_to_2500_nm": 43}, "structure": {"cell": {"a": 3.458, "b": 3.984, "c": 4.195}, "sites": [["Sc", "1a", 0, 0, 0], ["Ru", "1f", 0.5, 0.5, 0], ["Cu", "1d", 0.5, 0, 0.5], ["Zn", "1g", 0, 0.5, 0.5]], "relaxed_in": "r²SCAN", "starting_structure": "a calculated one from the Alexandria database"}, "ground_state": {"method": "r²SCAN", "program": "dft", "energy_above_hull_meV_per_atom": 36, "magnetic_order": "none"}, "notes_on_the_results": {"notes": ["The free electrons' plasma energy is 3.56 eV (4.1 along a, 3.4 along b and 3.1 along c). The plasmon is given for light polarised along a, where the crystal conducts best. That polarisation's ε₁ first rises through zero at 0.85 eV, but with an ε₂ of 34 that is too damped to count as a plasmon. The lowest zero that is sharp, or has little loss, is the plasmon at 13.94 eV.", "Up to 8 eV, the mean ε₂ of the transitions between bands has a local peak of 51 at 1.0 eV. For light polarised along a, the ε₂ of the transitions between bands is already over 1 at 0.3 eV, the lowest energy that is looked at, so no onset is given. A clear window, in which it stays under 1 just above the plasmon, is looked for only where the plasmon lies under 5 eV.", "At 633 nm, by axis, ε is −1.6 + 21i along a, −1.6 + 47i along b and −1.1 + 23i along c. Depending on the polarisation, it reflects 56% along a, 67% along b and 57% along c, a contrast of 11 points.", "The absorption of a small sphere of it in water has no strong, clear peak between 0.5 and 5 eV, but rises to 67 μm² per μm³ by 5 eV. The sphere's plasmon needs ε₁ near −3.5 and a small ε₂.", "From 2.20 eV to 3.19 eV, ε₁ is negative for one polarisation and positive for another, and that is the widest of several such stretches. But to count as hyperbolic it has to be larger in size than ε₂ in both, and no such range is 0.05 eV wide. Within that stretch it comes nearest at 2.80 eV, where ε is 6.9 + 18i along a, −6.9 + 13i along b and −1.3 + 18i along c."]}, "run_times": {"this_property": ["r²SCAN single point with independent-particle optics (4 atoms, 1,008 k-points, 504-point k-mesh for the optics, 59 bands, k·p interpolation between the k-points): 37 s on 4 vCPUs (AMD EPYC)."]}}